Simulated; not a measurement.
{"formula": "Ca8AuZn2", "space_group": "C2/m", "property": "plasma frequency and Fermi velocity", "method": {"name": "r²SCAN", "program": "The DFT code and BoltzTraP2 26.3.1", "known_error": "In our tests on 28 metals, its plasma frequencies missed the measured ones by 13% in the median and were mostly too high, most of all in the magnets Fe and FeSn, at 1.7 and 2.6 times the measured."}, "notes": ["BoltzTraP2 interpolated the bands from 5506 irreducible k-points. The sums over the Fermi surface are at 300 K, without spin–orbit coupling. The plasma frequency is Drude's, unscreened. All electrons are taken to have one mean free path λ, which isn't calculated. Correlations that make electrons heavier are left out.", "These are the figures of the magnetic order that is given, and can change much with that order."], "caution": "The crystal's structure or ground state is in some doubt; see the notes after the results.", "structure": {"cell": {"a": 18.845, "b": 5.273, "c": 7.258, "beta": 106.46}, "sites": [["Ca", "4i", 0.093, 0, 0.4374], ["Ca", "4i", 0.1631, 0, 0.9676], ["Ca", "4i", 0.2914, 0, 0.6821], ["Ca", "4i", 0.4678, 0, 0.2042], ["Au", "2a", 0, 0, 0], ["Zn", "4i", 0.3145, 0, 0.2832]], "relaxed_in": "r²SCAN", "starting_structure": "a calculated one from the Alexandria database"}, "values": {"plasma_frequency_eV": 1.93, "rms_fermi_velocity_1e5_m_per_s": 2.39, "resistivity_times_mean_free_path_1e-16_ohm_m2": 34.3, "lowest_plasma_frequency_eV": 1.7, "highest_plasma_frequency_eV": 2.13, "resistivity_times_mean_free_path_along_best_axis_1e-16_ohm_m2": 29.4, "resistivity_times_mean_free_path_along_worst_axis_1e-16_ohm_m2": 42.6}, "ground_state": {"method": "r²SCAN", "program": "dft", "energy_above_hull_meV_per_atom": 40, "magnetic_order": "antiferromagnetic"}, "notes_on_the_results": {"notes": ["The plasma frequency is 2.13 eV along b, 1.93 along a and 1.70 normal to the ab plane, with a root mean square of 1.93. On their own k-mesh, these sums have 0.78 states per eV and atom at the Fermi level.", "The resistivity times λ is 29.4 × 10⁻¹⁶ Ω m² along b, 33.4 at 4° from a and 42.6 at 4° from the normal to the ab plane, with a harmonic mean of 34.3.", "The remaining notes are on the crystal's structure and ground state.", "Each spin is spread over several atoms or lies between them. The spin density's absolute value adds up to 1.72 μB per formula unit, and the moments within atomic spheres, without their signs, to 0.27. The state that counts as parallel spins has a net moment of 0.89 μB per formula unit. DFT often gives a metal weak moments that the real one lacks, so this one's may not be real.", "A further run with spin–orbit coupling ended with markedly other moments than the ground state's, which may or may not be the coupling's doing."]}, "run_times": {"this_property": ["r²SCAN single point with band energies, 24 runs (22 atoms, 144 k-points, spin-polarised): from 3.0 min (bands at 329 k-points) to 17 min (bands at 454 k-points) on 16 vCPUs (Intel Xeon), summing to 2.6 h.", "BoltzTraP2, band interpolation and Boltzmann transport, 5 runs (22 atoms, 26 bands): from 4 s (111 irreducible k-points) to 25 s (1,815 irreducible k-points) on 4 vCPUs, summing to 45 s.", "BoltzTraP2, band interpolation and Boltzmann transport (22 atoms, 26 bands, 5,506 irreducible k-points): 82 s on 32 vCPUs (AMD EPYC).", "Together these used 42 vCPU-hours."]}}